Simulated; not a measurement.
{"formula": "BaCuInS3", "space_group": "Cmcm", "property": "refractive index and optical absorption", "method": {"name": "r²SCAN by independent particles, moved to HSE06's gap, without excitons, local fields, phonons or spin–orbit coupling", "program": "dft", "known_error": "In our tests on 54 crystals with direct gaps over 1.2 eV, it missed the refractive index measured below the gap by 3% on average, while Abbe numbers were about a quarter too high, and absorption near the edge was often only half the measured."}, "notes": ["The onsets share the error of HSE06's gap. In our tests on 80 compounds of Cu or Ag, HSE06 missed the measured gap by 0.35 eV on average, and was usually too narrow.", "The remaining notes are on the crystal's structure and ground state.", "r²SCAN puts Cu's and Ag's filled d levels too high, so such a compound's gap is typically 0.6 to 1.1 eV too narrow, and can close."], "caution": "Some of these results are doubtful; see the notes after them.", "values": {"refractive_index_at_long_wavelengths": 2.6, "electronic_permittivity": 6.75, "refractive_index_at_589_nm": 2.78, "refractive_index_at_589_nm_by_polarisation": {"along a": 2.87, "along b": 2.6, "along c": 2.87}, "birefringence_at_long_wavelengths": 0.069, "birefringence_at_589_nm": 0.268, "abbe_number": null, "onset_of_direct_absorption_at_1_per_μm_eV": 1.58, "onset_above_band_gap_eV": 0.14, "onset_of_direct_absorption_at_10_per_μm_eV": 2.6, "direct_absorption_at_589_nm_per_μm": 4.5, "efficiency_of_an_ideal_solar_cell_0.5_μm_thick_by_direct_absorption_percent": 28.4}, "structure": {"cell": {"a": 3.962, "b": 13.2, "c": 10.195}, "sites": [["Ba", "4c", 0, 0.2548, 0.25], ["Cu", "4c", 0, 0.5375, 0.25], ["In", "4a", 0, 0, 0], ["S", "4c", 0, 0.9388, 0.25], ["S", "8f", 0, 0.3712, 0.5538]], "relaxed_in": "r²SCAN", "starting_structure": "a calculated one from the Alexandria database"}, "ground_state": {"method": "r²SCAN", "program": "dft", "energy_above_hull_meV_per_atom": 46, "magnetic_order": "none"}, "notes_on_the_results": {"notes": ["Every transition is moved up by 0.75 eV, which makes the least direct gap 1.44 eV, as in HSE06. That is also its band gap.", "The transition across r²SCAN's least direct gap, at Γ, is weak: its Kane energy 2|p|²/m is 0.23 eV, as a mean over polarisations (0.70 along a, 0.00 along b and 0.00 along c). The first transition at that point whose mean Kane energy is 1 eV or more lies 0.14 eV higher.", "Some polarisation reaches 1 per μm at 1.49 eV, and at 1.61 eV all of them do, a spread of 0.12 eV. By axis, it is first reached at 1.49 eV along a, 1.57 eV along b and 1.61 eV along c.", "Up to 8 eV, the mean ε₂, smoothed by 0.1 eV, has peaks of 2.7 at 2.9 eV, 2.3 at 3.7 eV, 9.0 at 5.0 eV and 9.7 at 6.6 eV.", "Light of 589 nm lies above the direct gap, so the index there is the real part of a complex one, which we haven't tested and which can change fast with the wavelength. The mean index rises by 0.1397 from 656 to 486 nm, for an Abbe number of 12.8, which doesn't count, since the crystal absorbs at or near those wavelengths.", "Sunlight (AM1.5G) offers 31.1 mA/cm² above the band gap of 1.44 eV, of which a film 500 nm thick on a mirror, with no reflection at its front, absorbs 27.0. With only the radiative loss of a perfect absorber with that gap, a film's efficiency would be 28.4%. That is as uncertain as the absorption near the edge.", "The shift exceeds the gap that it corrects, so the strength of the absorption near the edge is uncertain."]}, "run_times": {"this_property": ["HSE06 single point with band energies (12 atoms, 81 k-points, bands at 4 k-points): 37 s on 16 vCPUs (AMD EPYC).", "r²SCAN single point with independent-particle optics, 2 runs (12 atoms, 144 k-points): 35 s (1 k-point for the optics, 28 empty bands) and 9.8 min (61 empty bands, k·p interpolation between the k-points) on 4 vCPUs (AMD EPYC).", "Together these used 52 vCPU-minutes."]}}